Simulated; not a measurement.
{"formula": "FeCo2Zn", "space_group": "P4/mmm", "property": "orbital make-up of the electronic states", "method": {"name": "r²SCAN, with Löwdin's projections of the states", "program": "our DFT code", "known_error": "In our tests on 61 crystals, our DFT code and VASP agreed within 0.05 eV on a centre and 1 point on a share nine times in ten, but another choice of orbitals often changes a share by 10 to 60% of itself, and typically moves a centre by 0.1 eV, or by 0.3 for an early metal's d and 0.7 for a metal's p."}, "notes": ["Our DFT code projects the states on free atoms' orbitals, made orthogonal by Löwdin's method, and our own script averages over energy, so counts and shares are approximate.", "A shell's centre is the mean energy of the middle 80% of its filled states, over all its element's atoms, and its marks are the means around their 10% and 90% points. Its count includes its share of the bonds, so a formally empty shell has one too.", "In our tests against measurement (in arXiv:1505.05245 and arXiv:2007.11150), r²SCAN put the d states of Zn and Cd 1.6 to 3.2 eV too high.", "Energies are from the Fermi level, and states are counted down to −12 eV, or −17 for Zn 3d. A shell may have gaps between its marks, so its centre is a mean and needn't be a level. Weight in a distant band can pull a mark far out, and the centre too.", "Densities of states are of both spins, and are converged to about 5%, except beside narrow peaks and in dips. Those at the Fermi level are averaged over about 0.1 eV, so beside a steep edge they take in its tail.", "The rest of the states lies in shells that aren't named, such as most elements' outer s, or in no orbital, as between the atoms. Most metals' empty p shells aren't projected on, so their neighbours' counts and shares take in part of that weight.", "The remaining notes are on the crystal's structure and ground state.", "r²SCAN puts the magnetic metals Cr, Fe and Co too low in energy beside many of their compounds, so one that has been made can seem unstable, most of all where that element is among its competing phases.", "r²SCAN can give a metal moments that are too large, or that the real one lacks, and can choose the wrong order."], "values": {"filled_shells": {"Fe 3d": {"electrons_per_atom": 6.7, "centre_eV": -3.25, "lower_mark_eV": -5.1, "upper_mark_eV": -1.5}, "Co 3d": {"electrons_per_atom": 7.9, "centre_eV": -2.56, "lower_mark_eV": -4.6, "upper_mark_eV": -0.9}, "Zn 3d": {"electrons_per_atom": 9.9, "centre_eV": -7.58, "lower_mark_eV": -7.8, "upper_mark_eV": -6.9}}, "states_at_the_fermi_level_per_eV_per_atom": 0.4, "mean_states_per_eV_per_atom_in_ranges_from_the_fermi_level": {"−1.5 to 0 eV": 0.71, "−0.3 to 0 eV": 0.38, "0 to 0.3 eV": 0.72, "0 to 1.5 eV": 0.85}, "shares_at_the_fermi_level_percent": {"Co 3d": 67, "Fe 3d": 7, "Zn 3d": 1, "the rest": 24}, "states_at_the_fermi_level_per_eV_per_atom_of_its_element": {"Fe 3d": 0.12, "Co 3d": 0.54, "Zn 3d": 0.02}}, "structure": {"cell": {"a": 3.93, "c": 3}, "sites": [["Fe", "1a", 0, 0, 0], ["Co", "2e", 0, 0.5, 0.5], ["Zn", "1c", 0.5, 0.5, 0]], "relaxed_in": "r²SCAN", "starting_structure": "a calculated one from the Alexandria database"}, "ground_state": {"method": "r²SCAN", "program": "our DFT code", "energy_above_hull_meV_per_atom": 100, "magnetic_order": "ferromagnetic"}, "notes_on_the_results": {"notes": ["Within 1.5 eV of the Fermi level the density of states, per eV and atom and averaged over about 0.1 eV, is highest (1.40) at +1.40 eV. Within 1.5 eV of the Fermi level it is lowest (0.36) at −0.10 eV.", "The remaining notes are on the crystal's structure and ground state.", "Another structure of this formula, one built by analogy with a form of FeRh₂Zn, in space group Fm-3m, lies 12 meV per atom below the crystal."]}, "run_times": {"this_property": ["Our DFT code, r²SCAN single point with density of states (4 atoms, 972 k-points, 6,358-point k-mesh for the density of states, spin-polarised): 2.0 min on 4 vCPUs (Intel Xeon)."]}}